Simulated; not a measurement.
{"formula": "Na2SO4", "space_group": "Fddd", "property": "relaxed structure and ground state", "method": {"name": "PBE0", "program": "dft", "in_general": "The crystal is relaxed with density functional theory in a plane-wave PAW code, using PBE0, a hybrid functional with a quarter of exact exchange, with spin. DFT starts from a learned potential's guess (PET-MAD or PET-OMat) where that lies near the starting structure, and from the starting structure too where the guess goes far. A few collinear magnetic orders are tried wherever a moment survives, and the relaxation keeps the starting symmetry unless such an order lowers it. All this is at 0 K, for perfectly ordered crystals, without zero-point energy, spin–orbit coupling, a Hubbard U or long-range dispersion forces. Here r²SCAN relaxes each crystal first and searches its magnetic orders. PBE0 then relaxes it again on a coarser k-mesh, and its energy is corrected to the usual mesh by the change that r²SCAN shows between the two. In HSE06, where we tested it, that leaves an error of about 2 meV per atom in an insulator, and up to 20 in a metal. Where both functionals give a crystal no moments and a gap of over 0.15 eV, and r²SCAN shows that the coarser mesh displaces its structure, that is corrected in the same way."}, "values": {"volume_Å3_per_atom": 12.76, "density_g_per_cm3": 2.64, "formation_energy_eV_per_atom": -1.889, "band_gap_eV": 7.77, "least_direct_gap_eV": 7.79, "magnetic_order": "none"}, "structure": {"origin_choice": 2, "cell": {"a": 5.886, "b": 9.858, "c": 12.318}, "sites": [["Na", "16f", 0.125, 0.4393, 0.125], ["S", "8a", 0.125, 0.125, 0.125], ["O", "32h", 0.02, 0.2865, 0.4427]], "relaxed_in": "PBE0", "starting_structure": "a measured one from the Crystallography Open Database", "before_relaxation": {"space_group": "Fddd", "origin_choice": 2, "cell": {"a": 5.868, "b": 9.829, "c": 12.302}, "sites": [["Na", "16f", 0.125, 0.4416, 0.125], ["S", "8a", 0.125, 0.125, 0.125], ["O", "32h", 0.0207, 0.2862, 0.4428]]}}, "measured": ["Measured at an unlisted temperature: a = 5.868 Å, b = 9.829 Å and c = 12.302 Å (Hawthorne and Ferguson, The Canadian Mineralogist 13, 181, 1975; COD 9004092). The relaxed volume is 0.7% larger. In the measured cell, the relaxed fractional coordinates put every atom within 0.03 Å of its measured place."], "notes_on_the_results": {"notes": ["Relaxed Na₂SO₄: space group Fddd, 14 atoms in the primitive cell, 12.76 Å³ per atom, 2.64 g/cm³", "Neighbours: Na has 6 O (2 at 2.34, 2 at 2.45 and 2 at 2.53 Å). S has 4 O at 1.48 Å. O has 1 S at 1.48 Å and 3 Na (1 at 2.34, 1 at 2.45 and 1 at 2.53 Å). The shortest Na–Na distance is 3.20 Å.", "Formation energy: −1.889 eV per atom, from bcc Na (space group Im-3m), orthorhombic S₈ (space group Fddd) and O₂ molecules.", "Magnetism: no moments.", "r²SCAN had relaxed the crystal to 12.48 Å³ per atom.", "Band gap (PBE0): 7.77 eV, indirect, from a point near k = (0, 0.38, 0) to Γ. At their nearest, the two edges' k-points lie 0.24 Å⁻¹ apart. The least direct gap is 7.79 eV, at Γ. On this structure r²SCAN's gap is 5.85 eV, and its least direct gap is 5.87 eV. Here k is in the reciprocal axes of the conventional cell."]}, "run_times": {"this_calculation": ["r²SCAN single point, 4 runs (14 atoms): from 2 s (3×3×3 k-mesh) to 10 s (63 k-points, spin-polarised) on 4 vCPUs (AMD EPYC), summing to 24 s.", "r²SCAN relaxation (14 atoms, 63 k-points, 4 steps): 9 s on 4 vCPUs (AMD EPYC).", "PBE0 relaxation (14 atoms, 3×3×3 k-mesh, 4 steps): 95 s on 16 vCPUs (Intel Xeon).", "r²SCAN single point with band energies (14 atoms, 63 k-points, bands at 89 k-points): 4 s on 16 vCPUs (AMD EPYC).", "r²SCAN single point with band energies (14 atoms, 63 k-points, bands at 18 k-points): 4 s on 4 vCPUs (AMD EPYC).", "PBE0 single point with band energies (14 atoms, 32 k-points, bands at 2 k-points): 25 s on 16 vCPUs (AMD EPYC).", "Together these used 36 vCPU-minutes."]}}